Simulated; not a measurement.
{"formula": "CrH", "space_group": "P6_3/mmc", "property": "relaxed structure and ground state", "method": {"name": "BLYP", "program": "dft", "in_general": "The crystal is relaxed with density functional theory in a plane-wave PAW code, using BLYP, a GGA functional, with spin. DFT starts from a learned potential's guess (PET-MAD or PET-OMat) where that lies near the starting structure, and from the starting structure too where the guess goes far. A few collinear magnetic orders are tried wherever a moment survives, and the relaxation keeps the starting symmetry unless such an order lowers it. All this is at 0 K, for perfectly ordered crystals, without zero-point energy, spin–orbit coupling, a Hubbard U or long-range dispersion forces."}, "structure": {"cell": {"a": 2.704, "c": 4.399}, "sites": [["Cr", "2c", "1/3", "2/3", 0.25], ["H", "2a", 0, 0, 0]], "relaxed_in": "BLYP", "starting_structure": "a calculated one from the Alexandria database", "before_relaxation": {"space_group": "P6_3/mmc", "cell": {"a": 2.67, "c": 4.35}, "sites": [["Cr", "2c", "1/3", "2/3", 0.25], ["H", "2a", 0, 0, 0]]}}, "values": {"volume_Å3_per_atom": 6.97, "density_g_per_cm3": 6.32, "formation_energy_eV_per_atom": 0.121, "band_gap_eV": 0.0, "magnetic_order": "none"}, "notes_on_the_results": {"notes": ["Relaxed CrH: space group P6_3/mmc, 4 atoms in the primitive cell, 6.97 Å³ per atom, 6.32 g/cm³", "Neighbours: Cr has 6 H at 1.91 Å and 12 Cr at 2.70 Å [CrH₆ trigonal prism]. H has 6 Cr at 1.91 Å.", "Formation energy: 0.121 eV per atom, from antiferromagnetic bcc Cr (space group Im-3m) and H₂ molecules.", "Magnetism: no moments. No lower state came from starting with parallel or opposed spins.", "Band gap (BLYP): none, so it is a metal. The density of states at the Fermi level, averaged over about 0.1 eV, is 0.58 per eV per atom."]}, "run_times": {"this_calculation": ["BLYP single point, 20 runs: from 2 s (4 atoms, 1,352 k-points, light settings) to 8 s (16 atoms, 384 k-points, spin-polarised, light settings) on 4 vCPUs (AMD EPYC), summing to 76 s.", "BLYP single point (16 atoms, 384 k-points, spin-polarised, light settings): 11 s on 16 vCPUs (AMD EPYC).", "BLYP relaxation, 2 runs (4 atoms, 6 steps): 4 s (1,764 k-points) and 7 s (8,640 k-points) on 4 vCPUs (AMD EPYC).", "BLYP single point with band energies (4 atoms, 2,025 k-points, bands at 502 k-points): 3 s on 4 vCPUs (AMD EPYC).", "Together these used 8.9 vCPU-minutes."]}}